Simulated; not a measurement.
{"material": "amorphous Zn₇₈Ga₂₂ oxide", "family": "amorphous oxide semiconductors", "design": {"base": "Zn", "second": "Ga", "second_percent": 22, "third": null, "third_percent": 0, "fourth": null, "fourth_percent": 0}, "nominal_atomic_percent": {"Ga": 10.43, "O": 52.61, "Zn": 36.97}, "method": "One cell of this glass, which learned potentials quenched from the melt and DFT then relaxed. One cell's values scatter about the glass's. Springs kept the hot anions from pairing. So fast a quench leaves more disorder than a real glass has, and the composition may really crystallise or unmix. VASP then calculated the cells in r²SCAN+rVV10 at one k-point, without spin. A cell counts as relaxed if no force is over 0.15 eV/Å. A learned potential proposes how the ions follow a strain or a field, and directions in which it slides are pinned. That can leave one cell's modulus a fifth too high. The moduli are Voigt's averages, an upper bound. Neighbours are counted within 1.32 times the cation's usual distance to its three nearest anions, and their means are over the cations. The mean bond length averages each kind of bond's median. The formation energy is from the elements' crystals and molecules, whose runs had their own cutoff and k-meshes, with no correction. The electrons' responses are plain r²SCAN's. ε∞ is from our DFT code, by perturbation theory on a 3×3×3 mesh, with the cells as VASP had relaxed them. The ions' part of κ is VASP's, with Born charges from a finite field at one k-point. The spectrum is VASP's, of independent electrons on a 3×3×3 mesh, with the empty bands raised by HSE06's shift. Tauc's line is fitted where α is 30,000 to 200,000 per cm, and no gap is given where it ends well below the cells' lowest transitions. The index is at 633 nm, from our DFT code's ε∞, with that spectrum's dispersion.", "check_against_measurements": {"summary": "Against measurements on dense films and bulk glasses of oxides and oxynitrides, this method's mean error, and its root-mean-square error in a change, were: density 1% low and 5% (45 cases); Young's modulus 18% low and 21% (29 cases); index 1% high and 3% (34 cases); dielectric constant κ 3% low and 37% (76 cases); Tauc gap 13% low and 23% (31 cases, and 1 with no value). Over amorphous materials of all sorts, they were 1% high and 2% for 50 bond lengths, and 1% high and 13% for 53 coordination numbers. No formation energy or thermal conductivity was compared. Those cases had ε∞ from VASP's finite field at one k-point, so the index and κ with our DFT code's ε∞ haven't been compared with measurements.", "properties": {"density": {"bar": "met", "least_change_taken_as_resolved": "12%"}, "Young's modulus": {"bar": "missed, with an error in a change of 21% (23% among films), against a bar of 11% and 64% for predicting no change", "least_change_taken_as_resolved": "26%"}, "refractive index": {"bar": "missed, with an error in a change of 4.1% among films, against a bar of 3.5% and 19% for predicting no change", "least_change_taken_as_resolved": "7%"}, "dielectric constant κ": {"bar": "missed, with an error in a change of 37% (45% among films), against a bar of 15% and 90% for predicting no change", "least_change_taken_as_resolved": "57%"}, "mean bond length": {"bar": "missed, with an error in a change of 2.7% among films, against a bar of 2% and 22% for predicting no change", "least_change_taken_as_resolved": "4%"}, "mean coordination number": {"bar": "missed, with an error in a change of 13% (15% among films), against a bar of 10% and 69% for predicting no change", "least_change_taken_as_resolved": "17%"}}}, "atoms_in_the_cell": {"Ga": 10, "O": 51, "Zn": 36}, "density_g_per_cm3": 5.487, "youngs_modulus_gpa": 89.605, "mean_coordination": 4.348, "mean_bond_length_angstrom": 1.969, "formation_energy_ev_per_atom": -1.653, "static_dielectric_constant": 12.91, "refractive_index": 2.064, "bulk_modulus_gpa": 91.133, "shear_modulus_gpa": 33.532, "electronic_dielectric_constant": 4.052, "hse06_gap_between_levels_at_gamma_ev": 2.614, "failures": [], "structure_from_the_learned_potential": {"cubic_cell_side_angstrom": 10.605, "positions_angstrom": {"Ga": [[4.374, 8.595, 5.478], [1.486, 0.187, 0.216], [8.008, 8.325, 0.509], [4.876, 8.216, 0.534], [9.435, 2.634, 7.298], [1.493, 4.781, 1.724], [5.25, 0.967, 3.775], [8.243, 6.939, 7.77], [6.045, 0.247, 9.123], [9.469, 7.724, 5.237]], "O": [[8.095, 4.72, 9.153], [5.404, 1.754, 9.988], [2.683, 4.556, 5.367], [1.658, 1.426, 4.538], [0.03, 4.507, 0.471], [6.693, 10.447, 3.63], [7.694, 3.025, 6.728], [2.889, 7.848, 4.549], [6.456, 6.245, 7.457], [8.726, 7.744, 3.527], [10.31, 3.834, 6.153], [6.262, 2.221, 2.639], [6.277, 4.628, 4.55], [4.291, 8.269, 7.232], [1.073, 3.536, 2.999], [7.439, 7.622, 9.456], [1.752, 4.863, 8.372], [5.128, 0.59, 7.535], [10.233, 2.522, 8.944], [2.414, 2.024, 7.368], [9.939, 0.899, 6.77], [3.999, 10.251, 4.737], [6.292, 4.77, 1.113], [3.685, 5.197, 2.851], [5.139, 9.315, 9.692], [8.757, 9.816, 1.23], [4.853, 3.544, 7.764], [8.855, 4.343, 3.246], [1.331, 1.913, 0.769], [2.781, 0.318, 9.526], [6.433, 8.082, 1.49], [3.626, 8.254, 1.877], [5.641, 7.65, 4.489], [8.949, 6.746, 0.857], [0.517, 6.81, 5.651], [0.119, 10.258, 9.625], [8.719, 2.096, 0.936], [1.385, 7.383, 10.22], [1.336, 9.771, 1.831], [8.52, 8.521, 6.691], [4.479, 6.665, 10.137], [10.588, 9.276, 4.636], [0.956, 6.37, 2.575], [1.612, 9.444, 7.405], [8.527, 6.131, 5.926], [4.707, 2.227, 5.045], [2.728, 4.507, 0.362], [7.845, 0.208, 8.984], [9.62, 1.04, 3.296], [10.041, 6.833, 8.368], [3.858, 0.973, 2.396]], "Zn": [[7.848, 0.94, 2.456], [4.292, 6.947, 3.23], [8.449, 4.29, 5.205], [1.468, 8.588, 5.718], [10.324, 6.183, 10.18], [1.224, 3.363, 9.875], [3.156, 1.165, 5.783], [10.513, 0.62, 4.942], [0.339, 5.517, 7.113], [5.141, 1.832, 1.159], [9.168, 0.595, 10.388], [3.497, 9.674, 8.255], [8.699, 10.19, 7.43], [6.931, 4.081, 2.773], [1.188, 3.299, 4.993], [1.023, 0.733, 8.036], [6.547, 4.349, 8.097], [2.69, 6.047, 9.591], [6.986, 8.601, 3.345], [7.353, 5.806, 10.583], [1.881, 6.093, 4.389], [4.401, 4.126, 4.416], [9.896, 2.805, 2.4], [3.021, 9.805, 3.016], [10.053, 9.688, 2.747], [8.978, 3.45, 10.253], [5.887, 2.201, 6.613], [6.55, 6.253, 5.51], [3.904, 1.883, 8.716], [3.056, 4.02, 7.205], [9.428, 6.123, 2.651], [5.497, 7.503, 8.566], [0.583, 8.48, 8.767], [1.667, 7.844, 1.462], [2.068, 1.852, 2.596], [4.468, 5.003, 0.994]]}}, "structure_relaxed_by_dft": {"cubic_cell_side_angstrom": 10.538, "positions_angstrom": {"Ga": [[4.355, 8.505, 5.457], [1.458, 0.162, 0.247], [7.991, 8.333, 0.483], [4.849, 8.15, 0.532], [9.339, 2.625, 7.288], [1.667, 4.74, 1.771], [5.203, 0.927, 3.764], [8.19, 6.856, 7.722], [5.992, 0.273, 9.069], [9.395, 7.677, 5.197]], "O": [[8.088, 4.755, 9.038], [5.396, 1.807, 9.923], [2.677, 4.56, 5.307], [1.646, 1.373, 4.562], [0.08, 4.498, 0.534], [6.675, 10.368, 3.643], [7.612, 3.017, 6.679], [2.858, 7.82, 4.479], [6.392, 6.19, 7.394], [8.687, 7.677, 3.475], [10.245, 3.795, 6.132], [6.172, 2.189, 2.61], [6.2, 4.593, 4.448], [4.195, 8.165, 7.207], [1.127, 3.504, 3.016], [7.393, 7.621, 9.37], [1.716, 4.84, 8.317], [5.057, 0.574, 7.471], [10.144, 2.497, 8.939], [2.368, 2.046, 7.35], [9.847, 0.894, 6.759], [3.988, 10.174, 4.747], [6.33, 4.732, 1.057], [3.62, 5.099, 2.701], [5.083, 9.273, 9.633], [8.686, 9.838, 1.225], [4.797, 3.532, 7.737], [8.834, 4.297, 3.209], [1.212, 1.874, 0.829], [2.783, 0.359, 9.529], [6.42, 8.023, 1.465], [3.606, 8.169, 1.873], [5.592, 7.555, 4.436], [8.947, 6.758, 0.819], [0.515, 6.798, 5.656], [0.1, 10.187, 9.562], [8.61, 2.154, 0.936], [1.445, 7.364, 10.128], [1.303, 9.681, 1.857], [8.41, 8.452, 6.635], [4.486, 6.587, 10.062], [10.496, 9.231, 4.623], [0.977, 6.323, 2.568], [1.618, 9.452, 7.355], [8.487, 6.056, 5.885], [4.637, 2.213, 5.01], [2.762, 4.364, 0.278], [7.791, 0.247, 8.933], [9.563, 1.074, 3.275], [9.991, 6.821, 8.327], [3.798, 0.902, 2.382]], "Zn": [[7.792, 0.956, 2.437], [4.256, 6.825, 3.189], [8.423, 4.233, 5.138], [1.46, 8.576, 5.689], [10.335, 6.149, 10.12], [1.215, 3.326, 9.844], [3.136, 1.125, 5.81], [10.395, 0.638, 4.937], [0.311, 5.479, 7.081], [5.022, 1.783, 1.148], [9.128, 0.695, 10.305], [3.467, 9.638, 8.222], [8.619, 10.098, 7.399], [6.933, 4.009, 2.713], [1.19, 3.256, 4.989], [0.982, 0.771, 8.005], [6.5, 4.314, 8.052], [2.705, 5.995, 9.5], [6.947, 8.526, 3.319], [7.326, 5.846, 10.49], [1.819, 6.08, 4.392], [4.345, 4.062, 4.321], [9.919, 2.792, 2.31], [2.967, 9.67, 3.061], [9.967, 9.636, 2.741], [8.919, 3.527, 10.226], [5.829, 2.186, 6.557], [6.515, 6.169, 5.456], [3.849, 1.928, 8.704], [3.028, 4.033, 7.143], [9.418, 6.06, 2.593], [5.47, 7.474, 8.492], [0.579, 8.442, 8.689], [1.656, 7.779, 1.451], [2.03, 1.772, 2.635], [4.514, 4.887, 0.853]]}}, "run_times": ["melt and quench on the learned potential PET-MAD-S 1.6, 6 runs (95 to 99 atoms): 1,985 to 2,917 s each on 16 vCPUs (AMD EPYC, Intel Xeon).", "r²SCAN response to a field in our DFT code, 4 runs (97 to 99 atoms): 24 to 30 s each on one H100."]}